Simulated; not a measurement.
{"formula": "Mg2PdZnGa", "space_group": "P2_1/m", "property": "optical response and colour of a metal", "method": {"name": "r²SCAN", "program": "dft", "known_error": "In our tests on 21 metals, its reflectance near 633 nm missed the measured one by 4 percentage points in the median, but by 19 to 28 in copper, TiN and AuAl₂, and in an earlier test by 38 in VN."}, "notes": ["The spectrum is that of independent particles, without local fields or spin–orbit coupling. The free electrons' damping isn't calculated, but taken as 0.1 eV. The transitions between bands are smeared by 0.1 eV, and their lifetimes, which would smooth peaks and dips, are left out.", "A reflectance is a flat surface's at normal incidence, and the colour is that of its mirror reflection in daylight. They and ε are means over polarisations. The film is free-standing and has that mean ε, and the sunlight is AM1.5G. The sphere is far smaller than the wavelength, and a value for a range is a mean over photon energy. The dip is the lowest clear local minimum from 390 to 750 nm, and its place is only rough.", "The lowest plasmon is taken as the first energy at which ε₁ rises through zero with an ε₂ under 2, or under 5 if that zero is sharp. The strongest peak of energy loss can lie far higher. Over 8 eV ε₁ often grazes zero, so the plasmon can be many eV wide, and another zero could have counted. Its energy hasn't been tested against measurement."], "values": {"unscreened_plasma_energy_of_free_electrons_eV": 5.37, "least_unscreened_plasma_energy_over_polarisations_eV": 4.36, "polarisation_of_plasmon_and_onset": "in the direction in which the crystal conducts best", "lowest_plasmon_eV": 13.13, "interband_onset_eV": null, "reflectance_percent": {"450 nm": 64, "550 nm": 59, "633 nm": 66, "650 nm": 67}, "permittivity_at_633_nm": {"ε1": -11, "ε2": 15}, "dip_in_reflectance": {"wavelength_nm": 540, "reflectance_percent": 59}, "interband_ε2": {"0.5 eV": 91, "0.75 eV": 71, "1 eV": 55, "1.25 eV": 39, "1.5 eV": 24, "2 eV": 15, "3 eV": 13, "5 eV": 3.9}, "plasmonic_quality_−ε1/ε2_at_633_nm": 0.69, "colour_CIELAB": {"L*": 82, "a*": 4, "b*": -2, "C*": 5}, "sunlight_absorbed_by_an_opaque_piece_percent": 29, "daylight_through_a_10_nm_film_percent": 25, "width_of_hyperbolic_range_eV": 0.0, "absorption_of_a_small_sphere_in_water_um2_per_um3": {"400 to 700 nm": 14, "700 to 1350 nm": 3.4}, "mean_interband_ε2_from_800_to_2500_nm": 55}, "structure": {"cell": {"a": 5.825, "b": 4.289, "c": 7.396, "beta": 113.37}, "sites": [["Mg", "2e", 0.0284, 0.25, 0.1907], ["Mg", "2e", 0.6044, 0.25, 0.4199], ["Pd", "2e", 0.6375, 0.25, 0.8082], ["Zn", "2e", 0.1068, 0.25, 0.6011], ["Ga", "2e", 0.3391, 0.25, 0.9829]], "relaxed_in": "r²SCAN", "starting_structure": "a calculated one from the Alexandria database"}, "ground_state": {"method": "r²SCAN", "program": "dft", "energy_above_hull_meV_per_atom": 59, "magnetic_order": "none"}, "notes_on_the_results": {"notes": ["The free electrons' plasma energy is 5.37 eV (6.5 along b, 5.0 at 10° from a and 4.4 nearly perpendicular to the ab plane). The plasmon is given for light polarised in the direction in which the crystal conducts best. With the transitions between bands, the lowest plasmon lies at 13.13 eV, where that polarisation's ε₁ rises through zero and ε₂, with the free electrons' part, is 0.79.", "For light polarised in the direction in which the crystal conducts best, the ε₂ of the transitions between bands is already over 1 at 0.3 eV, the lowest energy that is looked at, so no onset is given. A clear window, in which it stays under 1 just above the plasmon, is looked for only where the plasmon lies under 5 eV.", "At 633 nm, by axis, ε is −18 + 16i at 12° from a, −11 + 13i along b and −2.9 + 17i at 36° from c. Depending on the polarisation, the reflectance runs from 54 to 76%, a contrast of 21 points by the unrounded values.", "The absorption of a small sphere of it in water has no strong, clear peak between 0.5 and 5 eV, but rises to 133 μm² per μm³ by 5 eV. The sphere's plasmon needs ε₁ near −3.5 and a small ε₂."]}, "run_times": {"this_property": ["r²SCAN single point with independent-particle optics (10 atoms, 336 k-points, 168-point k-mesh for the optics, 127 bands, k·p interpolation between the k-points): 1.9 min on 4 vCPUs (AMD EPYC)."]}}